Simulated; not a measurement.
{"property": "core-level binding energies and their shifts (XPS)", "surface": "bare Ru(0001)", "species": "SiMe3(NHSiMe3) (hexamethyldisilazane), after a reaction on the surface. It is split into C5H16NSi2 (bonded to the surface's Ru) and CH3 (bonded to the surface's Ru). Within the adsorbate 1 Si–C bond opened.", "structure_from": "r²SCAN+rVV10 in our DFT code relaxed it, after a search with a learned potential. That search was for the whole adsorbate and met this product on the way, so other products may lie lower, and the barrier to it wasn't calculated. In that functional it lies at -1.92 eV from the clean slab and the free adsorbate.", "series": ["Core levels of the products of the adsorption of trimethylsilyl compounds, Me3SiX, on bare Ru(0001), changing the group X", "Core levels of the products of the adsorption of SiMe3(NHSiMe3) on the close-packed faces of bare metals, changing the metal", "Core levels of the products of the adsorption of SiMe3(NHSiMe3) on the metals, nitrides and oxides that meet in selective deposition, changing the surface", "Core levels of the products of the adsorption of SiMe3(NHSiMe3) on Ru(0001), changing how the surface is ended"], "slab": "The slab was cut from the bulk crystal, with 4 atomic layers. The lowest 2 are held at the bulk's places. Here its cell has 64 Ru, 2 Si, 6 C, 19 H and N in all, on 1.01 nm², which makes 0.99 of the added species per nm².", "definition": "A binding energy is the energy that takes one electron out of that atom's core shell, with the other electrons relaxed and the nuclei held, as in the main line of an X-ray photoelectron spectrum (XPS). It counts from the Fermi level. For a shift from a gas, the clean face's work function is added. A shift is this line less the other, so that a positive one is a higher binding energy. Its initial-state part is the change in the depth of the shell's Kohn–Sham level without a hole, and its final-state part is the rest, which is negative where the hole is better screened. Satellites, multiplets and vibrations are left out.", "method": "Plane-wave PAW DFT in VASP 6.6.1, in r²SCAN, RPBE and PBEsol, all on that one structure, with a cutoff of 450 eV, real-space projectors, Gaussian smearing of 0.15 eV, a shifted 3×3 mesh, and the Coulomb kernel cut off across the vacuum. The PAW files are Ru, Si_GW, C, H and N_GW. Each energy is the difference of two self-consistent total energies, with and without the hole (ΔSCF). The hole is spherical and has no spin, and the rest of the core is frozen. The runs have no spin. The electron goes to the Fermi level. Our own classical correction, for a charge and its mirror image with the calculated dipole, takes out the repulsion of the hole's periodic images. Charges are Bader's, from critic2, and count the hole's own. They're only a rough guide to a shift, since a hole makes its atom's basin swell, and the border between two atoms of one element moves easily. So a species' gain of Bader electrons overstates what the hole draws from the slab, most of all where its atom is bonded to the surface. A bond here is a distance within about 0.4 Å of the sum of two covalent radii. For H that is 0.3 Å, so a line's fragment may be named without an H that bridges to the surface.", "scale": "The calculation gives only differences, so each functional is made to match one measured line of each element, which no shift depends on: Si 2p3/2 at 107.1 eV in SiH4 gas (our estimate from the 107.3 eV that Ozaki et al., 2016 give for Si 2p, which we take for the doublet's centre); N 1s at 405.52 eV in NH3 gas (as given by Jana and Herbert, 2023); C 1s at 290.84 eV in CH4 gas (as given by Wang and Chong, 2025); Ru 3d5/2 at 280 eV from the Fermi level in ruthenium (as given by the X-Ray Data Booklet).", "known_errors": "Our lab check was on faces of metals, clean and with atoms or small molecules. r²SCAN missed 19 measured shifts of the substrate's own top atoms by 0.07 eV on average, or 20% of their mean size (RPBE by 0.06 eV and PBEsol by 0.06 eV), and by 0.1 at most, and had the right sign in 15 of the 15 of 0.2 eV or more. It missed 34 binding energies by 0.20 eV on average, or 0.05% (RPBE by 0.26 eV and PBEsol by 0.27 eV), and by 0.7 at most. In a change of those from one species or surface to another it missed by 0.29 eV, or 23% of the changes' mean size. That met our own marks. It had no case like this one, with such a species on this sort of substrate, so these values' errors may be larger. On the molecules by which we chose the PAW files, r²SCAN's shifts differed on average from those of all-electron PySCF, whose whole core relaxes, by 0.18 eV for Si (7%; 6 molecules; 0.11 eV in the final-state part alone), 0.04 eV for N (1%; 8 molecules; 0.02 eV in the final-state part alone), 0.05 eV for C (1%; 10 molecules; 0.03 eV in the final-state part alone) and 0.34 eV for Ru (5%; 3 molecules; 0.07 eV in the final-state part alone). In tests on Al, Cu or Ru, a line moved by 0.02 eV on average and 0.07 at most with the holes twice as far apart, at the same coverage (6 holes, in PBEsol); by 0.01 eV on average and 0.02 at most with a finer k-mesh (6 holes, in PBEsol); by 0.04 eV on average and 0.14 at most with a cutoff of 600 eV and exact projectors (6 holes, in r²SCAN). At the top of a tall species the holes' distance moved one by 0.11 eV. No thicker slab of a metal was tested. No shift of a surface species from a free molecule was checked against measurements, and such a one also has the error of the face's vacuum level. The lines are for this coverage, and include the field of the species in the other cells. In three PBEsol tests outside metals, a quarter of the coverage moved a line by 0.14 to 0.37 eV, or 14 to 27% of the species' change to the vacuum level. A line also depends on its structure: bonds 0.02 Å shorter moved one molecule's Hf 4f by 0.22 eV.", "substrate": {"about": "Its own lines are of a hole in a supercell of 96 atoms of the bulk crystal, at the slab's calculated lattice. The scales' crystals have lattices of their own, so even a pure metal's line can differ a little from the one that sets its scale.", "binding_energy_eV": {"Ru 3d5/2": {"r²SCAN": 279.99, "RPBE": 280.0, "PBEsol": 279.99}}, "clean_face's_work_function_eV": {"r²SCAN": 5.05, "RPBE": 4.87, "PBEsol": 5.17}, "work_function_with_the_species_in_r²SCAN_eV": 3.72}, "lines": [{"line": "Si 2p3/2", "atom": "Si1", "which_is": "Si in C5H16NSi2, bonded to N and 2 C, and to Ru of the surface", "atoms_like_it_with_itself": 1, "bond_lengths_ang": {"N": [1.81], "C": [1.89, 1.9], "surface Ru": [2.44]}, "height_over_the_clean_face's_outermost_heavy_atom_ang": 2.3, "binding_energy_eV": {"r²SCAN": 100.12, "RPBE": 100.13, "PBEsol": 100.13}, "shifts": [{"from": "free SiMe3(NHSiMe3)'s Si bonded to N and 3 C", "eV": {"r²SCAN": -0.73, "RPBE": -0.81, "PBEsol": -0.58}, "initial-state_part_in_r²SCAN_eV": 1.87, "final-state_part_in_r²SCAN_eV": -2.6}], "in_r²SCAN": {"bader_charge_without_and_with_the_hole_e": [2.21, 1.45], "species'_gain_of_bader_electrons_with_the_hole": 0.99, "correction_for_the_hole's_images_already_included_eV": -0.02}}, {"line": "N 1s", "atom": "N2", "which_is": "N in C5H16NSi2, bonded to H and 2 Si, and to Ru of the surface", "atoms_like_it_with_itself": 1, "bond_lengths_ang": {"H": [1.02], "Si": [1.78, 1.81], "surface Ru": [2.24]}, "height_over_the_clean_face's_outermost_heavy_atom_ang": 2.3, "binding_energy_eV": {"r²SCAN": 397.95, "RPBE": 397.96, "PBEsol": 398.03}, "shifts": [{"from": "free SiMe3(NHSiMe3)'s N bonded to H and 2 Si", "eV": {"r²SCAN": -0.11, "RPBE": -0.2, "PBEsol": 0.01}, "initial-state_part_in_r²SCAN_eV": 2.58, "final-state_part_in_r²SCAN_eV": -2.69}], "in_r²SCAN": {"bader_charge_without_and_with_the_hole_e": [-1.84, -1.57], "species'_gain_of_bader_electrons_with_the_hole": 0.65, "correction_for_the_hole's_images_already_included_eV": -0.02}}, {"line": "C 1s", "atom": "C3", "which_is": "C in CH3, bonded to 3 H, and to 3 Ru of the surface", "atoms_like_it_with_itself": 1, "bond_lengths_ang": {"H": [1.09, 1.15, 1.17], "surface Ru": [2.18, 2.22, 2.36]}, "height_over_the_clean_face's_outermost_heavy_atom_ang": 1.7, "binding_energy_eV": {"r²SCAN": 284.54, "RPBE": 284.58, "PBEsol": 284.65}, "shifts": [{"from": "free SiMe3(NHSiMe3)'s C bonded to 3 H and Si", "eV": {"r²SCAN": 0.0, "RPBE": -0.1, "PBEsol": 0.19}, "initial-state_part_in_r²SCAN_eV": 3.33, "final-state_part_in_r²SCAN_eV": -3.33}], "in_r²SCAN": {"bader_charge_without_and_with_the_hole_e": [-0.38, -1.1], "species'_gain_of_bader_electrons_with_the_hole": 0.78, "correction_for_the_hole's_images_already_included_eV": 0.0}}, {"line": "Si 2p3/2", "atom": "Si4", "which_is": "Si in C5H16NSi2, bonded to N and 3 C", "atoms_like_it_with_itself": 1, "bond_lengths_ang": {"N": [1.78], "C": [1.86, 1.86, 1.87]}, "height_over_the_clean_face's_outermost_heavy_atom_ang": 3.5, "binding_energy_eV": {"r²SCAN": 100.86, "RPBE": 100.81, "PBEsol": 100.74}, "shifts": [{"from": "free SiMe3(NHSiMe3)'s Si bonded to N and 3 C", "eV": {"r²SCAN": 0.01, "RPBE": -0.13, "PBEsol": 0.03}, "initial-state_part_in_r²SCAN_eV": 1.8, "final-state_part_in_r²SCAN_eV": -1.79}], "in_r²SCAN": {"bader_charge_without_and_with_the_hole_e": [2.86, 2.12], "species'_gain_of_bader_electrons_with_the_hole": 0.56, "correction_for_the_hole's_images_already_included_eV": -0.09}}, {"line": "C 1s", "atom": "C5", "which_is": "C in C5H16NSi2, bonded to 3 H and Si", "atoms_like_it_with_itself": 5, "bond_lengths_ang": {"H": [1.09, 1.09, 1.1], "Si": [1.86]}, "height_over_the_clean_face's_outermost_heavy_atom_ang": 3.4, "binding_energy_eV": {"r²SCAN": 283.98, "RPBE": 284.0, "PBEsol": 283.92}, "shifts": [{"from": "free SiMe3(NHSiMe3)'s C bonded to 3 H and Si", "eV": {"r²SCAN": -0.56, "RPBE": -0.69, "PBEsol": -0.55}, "initial-state_part_in_r²SCAN_eV": 1.49, "final-state_part_in_r²SCAN_eV": -2.05}], "in_r²SCAN": {"bader_charge_without_and_with_the_hole_e": [-0.77, -1.46], "species'_gain_of_bader_electrons_with_the_hole": 0.48, "range_of_the_like_atoms'_initial-state_shifts_from_this_one_eV": [-0.08, 0.08], "correction_for_the_hole's_images_already_included_eV": -0.08}}, {"line": "Ru 3d5/2", "atom": "Ru6", "which_is": "surface Ru bonded to H and 9 Ru, and to C of the species", "atoms_like_it_with_itself": 2, "bond_lengths_ang": {"H": [1.96], "Ru": "2.58 to 2.73", "species C": [2.36]}, "height_over_the_clean_face's_outermost_heavy_atom_ang": 0.0, "binding_energy_eV": {"r²SCAN": 279.78, "RPBE": 279.79, "PBEsol": 279.81}, "shifts": [{"from": "the substrate's own line", "eV": {"r²SCAN": -0.22, "RPBE": -0.21, "PBEsol": -0.19}, "initial-state_part_in_r²SCAN_eV": -0.17, "final-state_part_in_r²SCAN_eV": -0.05}], "in_r²SCAN": {"bader_charge_without_and_with_the_hole_e": [0.04, -0.23], "correction_for_the_hole's_images_already_included_eV": 0.0}}, {"line": "Ru 3d5/2", "atom": "Ru7", "which_is": "surface Ru bonded to 9 Ru, and to C and Si of the species", "atoms_like_it_with_itself": 1, "bond_lengths_ang": {"Ru": "2.65 to 2.80", "species C": [2.18], "species Si": [2.44]}, "height_over_the_clean_face's_outermost_heavy_atom_ang": 0.2, "binding_energy_eV": {"r²SCAN": 279.76, "RPBE": 279.77, "PBEsol": 279.76}, "shifts": [{"from": "the substrate's own line", "eV": {"r²SCAN": -0.23, "RPBE": -0.23, "PBEsol": -0.23}, "initial-state_part_in_r²SCAN_eV": -0.27, "final-state_part_in_r²SCAN_eV": 0.04}], "in_r²SCAN": {"bader_charge_without_and_with_the_hole_e": [-0.13, -0.4], "correction_for_the_hole's_images_already_included_eV": 0.0}}, {"line": "Ru 3d5/2", "atom": "Ru8", "which_is": "surface Ru bonded to 9 Ru, and to N of the species", "atoms_like_it_with_itself": 1, "bond_lengths_ang": {"Ru": "2.60 to 2.80", "species N": [2.24]}, "height_over_the_clean_face's_outermost_heavy_atom_ang": 0.1, "binding_energy_eV": {"r²SCAN": 279.83, "RPBE": 279.84, "PBEsol": 279.85}, "shifts": [{"from": "the substrate's own line", "eV": {"r²SCAN": -0.16, "RPBE": -0.16, "PBEsol": -0.14}, "initial-state_part_in_r²SCAN_eV": -0.14, "final-state_part_in_r²SCAN_eV": -0.02}], "in_r²SCAN": {"bader_charge_without_and_with_the_hole_e": [0.07, -0.21], "correction_for_the_hole's_images_already_included_eV": 0.0}}], "agreement_of_the_functionals": {"shifts_whose_sign_they_agree_on": 5, "shifts_whose_sign_they_disagree_on": 1, "other_shifts_within_0.1_eV_of_zero_in_one_or_more": 2, "their_mean_span": "0.14 eV, or 54% of the shifts' mean size"}, "clean_face's_top_atoms'_binding_energies_in_r²SCAN_eV": ["Ru bonded to 9 Ru, 0.0 Å deep: 279.65", "Ru bonded to 12 Ru, 2.0 Å deep: 280.16"], "structure": {"about": "In Å, with z along the outward normal. The atoms with lines are numbered, and the rest of the species and the slab's nearest atoms follow.", "cell_ang": [[10.788, 0.0, 0.0], [-5.394, 9.343, 0.0], [0.0, 0.0, 23.0]], "atoms": ["Si1 0.00 0.00 0.00", "N2 0.88 -1.58 0.01", "C3 -0.87 2.63 -0.59", "Si4 0.67 -2.88 1.21", "C5 -1.01 -3.68 1.13", "Ru6 0.62 3.35 -2.28", "Ru7 -0.71 1.06 -2.09", "Ru8 0.62 -1.41 -2.21", "C 1.25 1.00 1.03", "H 2.23 1.01 0.54", "H 0.98 2.04 1.22", "H 1.37 0.49 1.99", "H 0.06 3.29 -0.39", "H -1.01 2.19 0.40", "H -1.76 3.39 -0.51", "C -1.57 -0.31 1.01", "H -2.14 -1.14 0.58", "H -2.24 0.55 0.97", "H -1.36 -0.54 2.06", "C 2.02 -4.12 0.92", "C 0.97 -2.18 2.92", "H 3.01 -3.66 0.90", "H 1.88 -4.65 -0.03", "H 2.02 -4.88 1.70", "H 0.25 -1.41 3.22", "H 0.91 -2.99 3.65", "H 1.97 -1.75 3.00", "H -0.94 -4.72 1.47", "H -1.42 -3.72 0.10", "H -1.75 -3.16 1.74", "H 1.88 -1.36 0.04", "Ru -2.09 3.31 -2.32", "Ru 1.96 -3.70 -2.30", "Ru -0.76 -3.72 -2.29", "Ru 1.97 4.11 -4.34", "Ru 0.61 1.75 -4.33", "Ru -0.73 4.11 -4.36", "Ru 0.61 -2.91 -4.33", "Ru 1.95 -0.56 -4.33", "Ru -0.73 -0.57 -4.33", "Ru 1.96 5.68 -2.29", "Ru 3.31 3.32 -2.29", "Ru -0.73 5.71 -2.31", "Ru 2.01 0.99 -2.27", "Ru 3.34 -1.34 -2.31", "Ru -2.12 -1.35 -2.28", "Ru -2.08 1.75 -4.36", "Ru -3.46 0.96 -2.29", "Ru 5.98 3.31 -2.30"]}, "run_times": ["the ground state of a slab in VASP, in PBEsol and then RPBE and then r²SCAN (92 atoms): 1,458 s on 16 vCPUs (AMD EPYC).", "a core hole of a slab in VASP, in PBEsol and then RPBE and then r²SCAN, 8 runs (92 atoms): 1,159 to 2,142 s each on 16 vCPUs (AMD EPYC, Intel Xeon)."]}